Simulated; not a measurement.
{"formula": "CoMoO3(SeO3)·H2O", "space_group": "P-1", "property": "band gap and magnetic moments under pressure", "method": {"name": "r²SCAN+U (U = 2.3 eV on Co and 2.7 eV on Mo), from cells of slightly less and more volume with the shape and atoms relaxed, at 0 K", "program": "dft", "known_error": "In our tests of r²SCAN on nine mostly stiff crystals without moments, the gap's dE/d ln V was on average 1.0 eV from the measured one and its dE/dP 7 meV per GPa, though a soft crystal's error per GPa can be many times that, and those tests say nothing of a magnet's slopes."}, "notes": ["The remaining notes are on the crystal's structure and ground state.", "In our tests on oxides, the gap in r²SCAN with a U missed measured ones by 0.5 eV on average, and was about as often too wide as too narrow.", "r²SCAN+U can choose the wrong magnetic order, or give one to a crystal that really has none."], "values": {"gap_slope_with_pressure_meV_per_GPa": -41.3, "gap_slope_with_log_volume_eV": 2.21, "least_direct_gap_slope_with_log_volume_eV": 2.28, "log_moment_slope_with_log_volume": -0.02, "hydrostatic_bulk_modulus_GPa": 53.4}, "structure": {"cell": {"a": 4.973, "b": 6.622, "c": 8.876, "alpha": 91.04, "beta": 97.75, "gamma": 110.07}, "sites": [["Co", "1a", 0, 0, 0], ["Co", "1h", 0.5, 0.5, 0.5], ["Mo", "2i", 0.2056, 0.9052, 0.6056], ["H", "2i", 0.3839, 0.3644, 0.1365], ["H", "2i", 0.4624, 0.7411, 0.9809], ["Se", "2i", 0.1405, 0.6885, 0.2415], ["O", "2i", 0.1459, 0.9583, 0.7864], ["O", "2i", 0.1636, 0.1897, 0.5103], ["O", "2i", 0.2153, 0.7839, 0.0735], ["O", "2i", 0.2687, 0.6619, 0.6048], ["O", "2i", 0.3341, 0.5261, 0.2776], ["O", "2i", 0.3677, 0.9145, 0.3712], ["O", "2i", 0.3571, 0.256, 0.0541]], "relaxed_in": "r²SCAN+U (U = 2.3 eV on Co and 2.7 eV on Mo)", "starting_structure": "a measured one from the Crystallography Open Database"}, "ground_state": {"method": "r²SCAN+U", "program": "dft", "energy_above_hull_meV_per_atom": 0, "band_gap_eV": 2.69, "magnetic_order": "antiferromagnetic"}, "notes_on_the_results": {"notes": ["With 2% less and more volume (steps of 0.02 in ln V), and the shape and atoms relaxed, in the same magnetic order, the pressure changes by +1.11 and −1.03 GPa, which is a bulk modulus of 53.4 GPa. Each 1% of volume changes a by 0.30%, b by 0.22% and c by 0.27%, and the angles too.", "The r²SCAN+U gap changes by −42 meV when squeezed and by +46 meV when stretched, so dE/d ln V is 2.21 eV and dE/dP is −41.3 meV per GPa.", "The least direct gap changes by −46 meV when squeezed and by +46 meV when stretched, so its dE/d ln V is 2.28 eV and its dE/dP is −42.7 meV per GPa.", "The integral of the spin density's size, which is 0.25 μB per atom, changes by +0.03% when squeezed and by −0.03% when stretched, so d ln m/d ln V is −0.02."]}, "run_times": {"this_property": ["r²SCAN+U relaxation in a fixed cell, 11 runs (48 atoms, 72 k-points, spin-polarised): from 93 s (4 steps) to 4.0 min (8 steps) on 16 vCPUs (AMD EPYC), summing to 32 min.", "r²SCAN+U single point with band energies, 3 runs (48 atoms, 72 k-points, bands at 51 k-points, spin-polarised): 83 s to 1.9 min each on 16 vCPUs (AMD EPYC), summing to 4.7 min.", "Together these used 9.7 vCPU-hours."]}}